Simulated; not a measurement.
{"formula": "Sc2Mg2Hf3", "space_group": "Cmmm", "property": "optical response and colour of a metal", "method": {"name": "r²SCAN", "program": "dft", "known_error": "In our tests on 21 metals, its reflectance near 633 nm missed the measured one by 4 percentage points in the median, but by 19 to 28 in copper, TiN and AuAl₂, and in an earlier test by 38 in VN."}, "notes": ["The spectrum is that of independent particles, without local fields or spin–orbit coupling. The free electrons' damping isn't calculated, but taken as 0.1 eV. The transitions between bands are smeared by 0.1 eV, and their lifetimes, which would smooth peaks and dips, are left out.", "A reflectance is a flat surface's at normal incidence, and the colour is that of its mirror reflection in daylight. They and ε are means over polarisations. The film is free-standing and has that mean ε, and the sunlight is AM1.5G. The sphere is far smaller than the wavelength, and a value for a range is a mean over photon energy.", "The lowest plasmon is taken as the first energy at which ε₁ rises through zero with an ε₂ under 2, or under 5 if that zero is sharp. The strongest peak of energy loss can lie far higher. Over 8 eV ε₁ often grazes zero, so the plasmon can be many eV wide, and another zero could have counted. Its energy hasn't been tested against measurement."], "structure": {"cell": {"a": 3.12, "b": 34.171, "c": 3.094}, "sites": [["Sc", "4i", 0, 0.1359, 0], ["Mg", "4j", 0, 0.2908, 0.5], ["Hf", "2a", 0, 0, 0], ["Hf", "4j", 0, 0.4341, 0.5]], "relaxed_in": "r²SCAN", "starting_structure": "a calculated one from the Alexandria database"}, "values": {"unscreened_plasma_energy_of_free_electrons_eV": 2.96, "least_unscreened_plasma_energy_over_polarisations_eV": 2.05, "polarisation_of_plasmon_and_onset": "along a", "lowest_plasmon_eV": 14.18, "interband_onset_eV": null, "reflectance_percent": {"450 nm": 53, "550 nm": 59, "633 nm": 66, "650 nm": 66}, "permittivity_at_633_nm": {"ε1": -10, "ε2": 17}, "interband_ε2": {"0.5 eV": 95, "0.75 eV": 66, "1 eV": 51, "1.25 eV": 34, "1.5 eV": 28, "2 eV": 16, "3 eV": 10, "5 eV": 6.4}, "plasmonic_quality_−ε1/ε2_at_633_nm": 0.61, "colour_CIELAB": {"L*": 82, "a*": 2, "b*": 6, "C*": 7}, "sunlight_absorbed_by_an_opaque_piece_percent": 35, "daylight_through_a_10_nm_film_percent": 30, "width_of_hyperbolic_range_eV": 0.0, "absorption_of_a_small_sphere_in_water_um2_per_um3": {"400 to 700 nm": 21, "700 to 1350 nm": 4.2}, "mean_interband_ε2_from_800_to_2500_nm": 51}, "ground_state": {"method": "r²SCAN", "program": "dft", "energy_above_hull_meV_per_atom": 84, "magnetic_order": "none", "kind_of_order_is_decided_in_this_method": false}, "notes_on_the_results": {"notes": ["The free electrons' plasma energy is 2.96 eV (3.6 along a, 2.0 along b and 3.1 along c). The plasmon is given for light polarised along a, where the crystal conducts best. That polarisation's ε₁ first rises through zero at 8.80 eV, but with an ε₂ of 2.0 that is too damped to count as a plasmon. With such a loss a zero counts only if its width is under a fifth of its energy, and this one's width is 3.44 eV. The lowest zero that is sharp, or has little loss, is the plasmon at 14.18 eV.", "For light polarised along a, the ε₂ of the transitions between bands is already over 1 at 0.3 eV, the lowest energy that is looked at, so no onset is given. A clear window, in which it stays under 1 just above the plasmon, is looked for only where the plasmon lies under 5 eV.", "At 633 nm, depending on the polarisation, it reflects 64% along a, 68% along b and 65% along c, a contrast of 4 points.", "The absorption of a small sphere of it in water has no strong, clear peak between 0.5 and 5 eV, but rises to 83 μm² per μm³ by 5 eV. The sphere's plasmon needs ε₁ near −3.5 and a small ε₂.", "From 0.3 eV, the lowest energy that is looked at, to 0.80 eV, ε₁ is negative for one polarisation and positive for another. But to count as hyperbolic it has to be larger in size than ε₂ in both, and no such range is 0.05 eV wide. Within that stretch it comes nearest at 0.35 eV, where ε is −79 + 161i along a, 24 + 133i along b and −14 + 162i along c."]}, "run_times": {"this_property": ["r²SCAN single point with independent-particle optics (7 atoms, 352 k-points, 176-point k-mesh for the optics, 134 bands, k·p interpolation between the k-points): 3.0 min on 4 vCPUs (Intel Xeon)."]}}